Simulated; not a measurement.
{"formula": "Y2Rh3Au", "space_group": "R-3m", "property": "electric field gradients and quadrupole couplings", "method": {"name": "r²SCAN", "program": "dft", "known_error": "These runs use's own PAW data, which differ from the ground state's."}, "notes": ["The gradients are for atoms at rest. Vzz is the tensor's principal value of largest size. A coupling is the size of eQVzz/h, for the isotope's tabulated quadrupole moment Q (Stone, IAEA, INDC(NDS)-0833, 2021).", "Spin–orbit coupling is left out, which can move the gradients at and beside Au. In our tests it moved some heavy elements' by next to nothing, and Bi's in Bi₂Se₃ by over half."], "caution": "Some of these results are doubtful; see the notes after them.", "values": {"sites": {"Y": {"Vzz_1e21_V_per_m2": -0.68, "asymmetry": 0.0}, "Rh": {"Vzz_1e21_V_per_m2": -6.49, "asymmetry": 0.03}, "Au": {"Vzz_1e21_V_per_m2": -24.9, "asymmetry": 0.0, "Vzz_axis": "along c", "isotope": "197Au", "quadrupole_coupling_size_MHz": 329, "highest_NQR_line_MHz": 164}}}, "structure": {"cell": {"a": 5.386, "c": 13.077}, "sites": [["Y", "6c", 0, 0, 0.376], ["Rh", "9d", 0.5, 0, 0.5], ["Au", "3a", 0, 0, 0]], "relaxed_in": "r²SCAN", "starting_structure": "a calculated one from the Alexandria database"}, "ground_state": {"method": "r²SCAN", "program": "dft", "energy_above_hull_meV_per_atom": 84, "magnetic_order": "none"}, "notes_on_the_results": {"notes": ["By Löwdin's projections in the DFT code, Au's d orbitals hold 9.50 electrons, and dxy + dx²−y² − (dxz + dyz)/2 − dz² is +0.04, with z along the axis of Vzz. These counts move charge from anions to cations, so they compare only between sites with like neighbours, and to about 0.03 electron. A positive imbalance makes Vzz more positive, but uneven p orbitals, which aren't counted, often outweigh it.", "The gradient at Au is less sure than the known error says. Those of linear gold(I) were 11 to 38% too small, and those of square-planar gold(III) up to 1.9 mm/s off, most of all where the measured one is near zero.", "At Y and Rh, a coarser mesh of k-points may change the gradient by up to a quarter, or by 0.04 × 10²¹ V/m² where it is small."]}, "run_times": {"this_property": ["r²SCAN single point with electric field gradients (6 atoms, 15×15×15 k-mesh): 1.7 min on 4 vCPUs (Intel Xeon).", "r²SCAN single point with electric field gradients on a coarser k-mesh as a check (6 atoms, 12×12×12 k-mesh): 26 s on 4 vCPUs (Intel Xeon).", "r²SCAN single point (6 atoms, 9×9×9 k-mesh): 15 s on 4 vCPUs (AMD EPYC).", "Together these used 9.5 vCPU-minutes."]}}